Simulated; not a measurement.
{"film": "amorphous In–Ga oxide (In:Ga = 3:1)", "defect": "one H in an oxygen vacancy", "method": "Plane-wave PAW DFT in VASP 6.6.1, with the potentials In_d, Ga_d_GW, Zn, O and H, at 450 eV, in a periodic amorphous cell of about 72 metal atoms, made self-consistent at the one k-point (¼, ¼, ¼). Each run begins with a rough one in PBEsol, which in a charged cell gives a BRMIX warning, as it starts from neutral atoms. Every run is a single point at a structure that r²SCAN relaxed in our DFT code, in a cell that a learned potential had quenched. A defect's structure is a minimum from a search about one site. It needn't be the lowest there, nor its charge the stable one. The cell has one defect for about 100 O, and a uniform background cancels any charge. Its O are matched to the perfect film's by the least movement, which also names any vacant site, and a distance from the defect is from the nearest of that site and its H. r²SCAN and LAK are meta-GGAs, and HSE06 is a screened hybrid. A shift is a core electron's binding energy, as XPS sees it, less its element's mean in the perfect cell. An initial-state shift has no hole, and is that of the depth of r²SCAN's 1s level, for the metals too. A shift with the hole comes from the cost in total energy of taking an electron from one atom's O 1s, In 3d, Ga 2p or Zn 2p shell and out of the cell, while the valence electrons relax, without spin, and the atoms and the other core electrons are held. That cost less the 1s level's depth is set against its mean over eight O, or two atoms of that metal, drawn at random from the perfect cell, and the difference is added to the initial-state shift. A defect's cell is aligned with the perfect one on the levels of the half of the atoms that lie furthest from the defect. The atoms described are any hydroxyl's O, the nearest metal to any H on metal and, where electrons are trapped, the nearby metal or pair of metals whose spheres gain most s electrons in r²SCAN. Beside an H, those must also match the metals that hold the electrons in our DFT code. If that leaves no O or no metal, the most changed one is added, which is that within 4 Å whose 1s level the defect moves most, up or down. In, Ga and Zn count as bonded to O within 2.65, 2.35 and 2.5 Å, and to H within 2.45, 2.2 and 2.25, and H to O within 1.3.", "film's_making": "The film is modelled by 8 cubic, periodic and stoichiometric cells of 180 atoms, with no surface and no hydrogen of their own. A learned potential cooled each from a melt, at 10 K/ps from 1,900 to 700 K, at no pressure. r²SCAN relaxed the cells to zero pressure, though a cube keeps a shear stress of about 1 GPa, and aged them: it put a vacancy (neutral, and +2) or a proton at each O, or a hydride beside each metal atom, relaxed, undid that and relaxed again, and kept any form that was over 0.04 eV lower with no O–O or metal–metal bond. A wider search can still find lower ones. A sputtered or ALD film isn't made so, and its structure may differ.", "known_errors": "An initial-state shift can have the wrong sign beside a defect: in our first 450 or so defects, r²SCAN's hole added 0.4 to 1.0 eV at a hydroxyl, and took 0.3 to 1.0 eV from a metal with trapped electrons, 0.2 ± 0.1 from a hydride's metal and 0.1 ± 0.2 from an O beside a vacancy. Beside a charged defect that was alone, with no free carriers, the shifts would be roughly 0.2 eV higher for each positive charge and lower for each negative one, which can be 100% of them, and that isn't added. The few drawn atoms leave the zero of the shifts with a hole unsure by about 0.04 eV, or 8% of a shift of 0.5 eV. In five defects' cells, a cutoff of 600 eV or four k-points moved r²SCAN's shifts by at most 0.01 eV, or 2% of their mean size. Between gases, such shifts were within about 5% of those of PySCF with all electrons, though each metal had only two or three gases. No larger cell was tried, and no second code has repeated a film.", "lab_check": "Against hydroxyls' measured O 1s shifts in eight crystalline hydroxides and oxyhydroxides, r²SCAN's were 14% (0.16 eV) off on average, mostly too small, which passes our bar of 25%. LAK's and HSE06's were 12% off. In amorphous InGaZnO₄, ZnGa₂O₄ and ZnAl₂O₄, seven separations of O 1s from a metal's line, less the same in that metal's own oxide, were 92% (0.23 eV) off in r²SCAN, which misses that bar, though the sources themselves scatter by 0.1 to 0.3 eV. The shifts of metal–metal bonds in GaSe and InSe had the right sign and were 33% too small, but are too few for a test. No shift at a vacancy or a hydride was checked.", "series": "XPS shifts: single H atoms in oxygen vacancies in amorphous In–Ga oxide (In:Ga = 3:1)", "cell": {"name": "cell 1, site 87", "atoms_with_no_defect": "In54 Ga18 O108", "side_Å": 13.27, "film's_density_g/cm³": 6.51}, "charge": "+1", "hydrogen_is": "H on metal", "metals_about_the_vacant_site_in_the_perfect_film": "In3Ga", "atoms_within_4_Å_of_the_defect_or_described_below,_by_their_numbers_in_this_cell,_xyz_in_Å": "the vacant site: -0.41 -0.39 0.31; H 179: 0.00 0.00 0.00; Ga 68: -0.96 0.88 -0.91; In 2: -1.28 -2.24 -0.76; In 1: 1.06 -1.23 1.98; O 116: -2.71 -1.27 0.37; O 85: 1.51 0.86 2.02; O 163: -1.35 -0.32 -2.31; O 144: -2.32 1.59 0.12; In 11: -2.47 0.53 1.93; O 106: -0.71 -0.66 3.09; O 136: 0.04 -3.07 1.25; O 117: 0.64 -2.72 -1.34; O 139: -0.43 2.26 -2.01; O 86: 3.05 0.60 -1.16; O 137: 2.73 -1.89 0.78; In 49: 1.45 -1.51 -2.73; O 167: -1.17 2.01 2.87; In 38: 0.61 2.87 2.12; O 174: 1.41 0.35 -3.54", "atoms": [{"line": "O 1s of atom 117", "is": "the most changed O within 4 Å", "neighbours_(and_how_many_O_each_metal_has)": "In at 2.02 Å (4 O), In at 2.06 Å (6 O), In at 2.22 Å (6 O)", "from_the_defect_Å": 3.05, "in_the_perfect_film": "In at 2.02 Å (4 O), In at 2.09 Å (6 O), In at 2.21 Å (6 O)", "moved_from_there_Å": 0.15, "initial-state_shift_in_r²SCAN_eV": 0.45, "of_which_the_change_from_the_perfect_film_eV": 0.15, "shift_with_the_hole_eV": {"r²SCAN": 0.33, "LAK": 0.35, "HSE06": 0.34}}, {"line": "Ga 2p of atom 68", "is": "the nearest metal to an H on metal", "neighbours": "O at 1.84, 1.85 and 1.89 Å; H at 1.59 Å; nearest metal In at 2.99 Å", "from_the_defect_Å": 1.59, "in_the_perfect_film": "O at 1.83, 1.84, 1.85 and 1.87 Å; nearest metal In at 2.96 Å", "moved_from_there_Å": 0.06, "initial-state_shift_in_r²SCAN_eV": 0.45, "of_which_the_change_from_the_perfect_film_eV": 0.17, "shift_with_the_hole_eV": {"r²SCAN": 0.32, "LAK": 0.31, "HSE06": 0.33}}], "other_atoms_within_4_Å": {"columns": "the atom (and its neighbours), its distance from the defect in Å, its initial-state shift in r²SCAN, and the change in that from the perfect film, in eV", "rows": ["In 2 (6 O) 2.31 0.75 0.35", "In 1 (5 O, was 6 O) 2.38 0.35 0.29", "O 116 (In2Ga, was In2Ga2) 2.46 0.14 0.08", "O 85 (In3) 2.67 -0.24 0.12", "O 163 (In2Ga2, was InGa2) 2.70 0.71 0.10", "O 144 (In2Ga) 2.75 0.50 0.13", "In 11 (6 O) 2.78 0.47 0.13", "O 106 (In3Ga) 2.81 0.40 0.11", "O 136 (In4) 2.88 0.20 0.15", "O 139 (In2Ga) 3.05 0.12 -0.03", "O 86 (In2Ga) 3.32 -0.08 -0.02", "O 137 (In4) 3.41 0.01 0.07", "In 49 (4 O) 3.44 0.39 -0.03", "O 167 (In2Ga2) 3.59 0.04 0.03", "In 38 (6 O) 3.62 0.14 0.07", "O 174 (In2Ga) 3.83 0.40 -0.04"]}, "initial-state_shifts_in_r²SCAN_of_the_cell's_107_O": {"mean_change_from_the_perfect_film_of_the_12_within_4_Å_eV": 0.07, "greatest_eV": {"here": 1.19, "at_the_same_sites_in_the_perfect_film": 1.24}, "number_over_+0.8_eV": {"here": 4, "at_the_same_sites_in_the_perfect_film": 3}}, "rough_addition_to_the_shifts_beside_the_defect_if_it_were_alone,_with_no_background_or_free_carriers,_as_a_point_charge_in_the_film's_calculated_static_permittivity_eV": 0.17, "mean_seconds_for_one_hole_on_16_vCPUs,_with_the_last_two_starting_from_r²SCAN's_orbitals": {"the start in PBEsol": 269, "r²SCAN": 420, "LAK": 521, "HSE06": 2343}, "run_times": ["r²SCAN ground state, with core levels and field gradients, in VASP, 2 runs (180 atoms): 640 to 891 s each on 16 vCPUs (AMD EPYC, Intel Xeon).", "single points with a core hole in r²SCAN, then LAK, then HSE06, in VASP, 2 runs (180 atoms): 3,521 to 3,588 s each on 16 vCPUs (AMD EPYC, Intel Xeon).", "LAK ground state, with core levels and field gradients, in VASP (180 atoms): 846 s on 16 vCPUs (Intel Xeon).", "HSE06 ground state, with core levels and field gradients, in VASP (180 atoms): 4,096 s on 16 vCPUs (AMD EPYC)."]}